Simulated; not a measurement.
{"formula": "La2NiRhZn4", "space_group": "Amm2", "property": "surface energy and work function", "of": {"face": "(0 0 1)", "terminations": ["La, with 2 Zn at 1.02 Å and Ni at 1.51 Å beneath it as cut", "La, with 2 Zn at 1.05 Å and Rh at 1.50 Å beneath it as cut"]}, "method": {"name": "r²SCAN on a slab", "program": "dft", "known_error": "In our r²SCAN tests, work functions were 0.2 eV too low on average and up to 0.7 (37 faces of 16 crystals), and five elements' mean surface energies within 21% of measurement; compounds' are untested."}, "notes": ["The slab has no spin, so any moment that Ni would take up at the face is left out.", "The surface stress is rough: in our test on one face of a metal, it went from 0.8 to 1.9 N/m with the mesh and the thickness.", "The slab's two sides differ, so its energy and stress are their means, and any pair of numbers is in the order of the terminations.", "The slab is bare and stoichiometric. A learned potential (PET-OMat) chose its cut and starting positions, from which r²SCAN relaxed it, with its middle held. A reconstruction may have been missed, and no other thickness was tried."], "values": {"mean_surface_energy_J_per_m2": 1.07, "work_function_eV": [2.59, 2.57], "mean_tensile_surface_stress_averaged_over_directions_N_per_m": 1.3, "outer_atoms_move_out_from_slab_middle_A": [{"La": -0.07}, {"La": -0.16}]}, "structure": {"cell": {"a": 7.584, "b": 4.081, "c": 9.837}, "sites": [["La", "2a", 0, 0, 0], ["La", "2b", 0.5, 0, 0.1142], ["Ni", "2a", 0, 0, 0.268], ["Rh", "2b", 0.5, 0, 0.8479], ["Zn", "4c", 0.1909, 0, 0.7179], ["Zn", "4c", 0.2919, 0, 0.3934]], "relaxed_in": "r²SCAN", "starting_structure": "a calculated one from the Open Quantum Materials Database", "slab": {"atoms": 24, "thickness_A": 14.8, "surface_cell": {"a": 4.08, "b": 7.58, "gamma": 90.0}}}, "ground_state": {"method": "r²SCAN", "program": "dft", "energy_above_hull_meV_per_atom": 12, "magnetic_order": "none"}, "notes_on_the_results": {"notes": ["The cut breaks 25.8 La–Zn (3.29 to 3.37 Å), 6.5 La–La (3.96 Å), 6.5 Zn–Zn (3.28 Å), 3.2 La–Ni (2.64 Å) and 3.2 La–Rh (2.62 Å) bonds per nm², for the two new faces together.", "Another cut of this face gives 1.14 J/m², as the mean of its two sides."]}, "run_times": {"this_property": ["The learned potential PET-OMat, first guess at the structure, which DFT may not use (8 atoms): 9 s on 4 vCPUs (AMD EPYC).", "The learned potential PET-OMat, screening and relaxations of candidate slabs, 3 runs (at most 112 atoms): from 25 s (1 face) to 4.3 min (13 faces) on 16 vCPUs (AMD EPYC), summing to 5.3 min.", "r²SCAN relaxation in a fixed cell, 5 runs (cell with vacuum): from 45 s (24 atoms, 45 k-points, 5 steps) to 3.0 min (48 atoms, 25 k-points, 7 steps) on 16 vCPUs (Intel Xeon), summing to 8.9 min.", "r²SCAN single point, 10 runs: from 27 s (8 atoms, 1,764 k-points) to 2.6 min (48 atoms, 56 k-points, cell with vacuum) on 16 vCPUs (Intel Xeon), summing to 14 min.", "Together these used 7.5 vCPU-hours.", "These runs were for 5 cuts of its faces together."]}}